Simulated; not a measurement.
{"formula": "Na3Li(SO4)2·6H2O", "space_group": "R3c", "property": "cell", "units": {"volume": "Å³ per atom", "a": "Å", "c": "Å"}, "notes": ["A calculated cell leaves out zero-point and thermal expansion, unless its method names them.", "The starting structure is a calculated one from the Open Quantum Materials Database, with 64 atoms in the primitive cell.", "A method without structure_from relaxed the crystal itself. Its time sums all of its runs on this crystal, with any search of magnetic orders. A method with structure_from starts from that ground state, whose runs its time leaves out, and so does one with relaxed_again_from, which then relaxes the crystal by its own method. Runs on elements and free atoms, which many crystals share, are mostly left out too. Machines differ, so like runs' times can differ severalfold. K-points are counted before symmetry."], "calculated": {"the local density approximation": [{"method": "LDA", "program": "our DFT code", "values": {"volume": 8.84, "a": 8.187, "c": 29.252}, "vCPU_hours": 0.5, "longest_run": "Our DFT code, LDA single point with band energies (64 atoms, 25 k-points, bands at 18 k-points): 35 s on 16 vCPUs (Intel Xeon)"}], "GGAs": [{"method": "AM05", "program": "VASP 6.6.1", "values": {"volume": 9.96, "a": 8.499, "c": 30.57}}, {"method": "BLYP", "program": "our DFT code", "values": {"volume": 10.38, "a": 8.627, "c": 30.92}, "vCPU_hours": 0.47, "longest_run": "Our DFT code, BLYP single point with band energies (64 atoms, 16 k-points, bands at 26 k-points): 41 s on 16 vCPUs (AMD EPYC)"}, {"method": "PBE", "program": "our DFT code", "values": {"volume": 10.11, "a": 8.544, "c": 30.696}, "vCPU_hours": 0.34, "longest_run": "Our DFT code, PBE relaxation (64 atoms, 25 k-points, 8 steps): 35 s on 16 vCPUs (Intel Xeon)"}, {"method": "PBEsol", "program": "our DFT code", "values": {"volume": 9.58, "a": 8.393, "c": 30.145}, "vCPU_hours": 0.66, "longest_run": "Our DFT code, PBEsol single point with band energies (64 atoms, 25 k-points, bands at 26 k-points): 50 s on 16 vCPUs (Intel Xeon)"}, {"method": "revPBE", "program": "our DFT code", "values": {"volume": 10.83, "a": 8.739, "c": 31.452}, "vCPU_hours": 0.26, "longest_run": "Our DFT code, revPBE single point with band energies (64 atoms, 16 k-points, bands at 4 k-points): 18 s on 4 vCPUs (AMD EPYC)"}, {"method": "RPBE", "program": "our DFT code", "values": {"volume": 10.95, "a": 8.772, "c": 31.54}, "vCPU_hours": 0.34, "longest_run": "Our DFT code, RPBE single point (64 atoms, 108 k-points): 28 s on 16 vCPUs (Intel Xeon)"}], "GGAs with dispersion forces": [{"method": "BEEF-vdW", "program": "VASP 6.6.1", "values": {"volume": 10.25, "a": 8.59, "c": 30.803}}, {"method": "optB86b-vdW", "program": "VASP 6.6.1", "values": {"volume": 9.61, "a": 8.403, "c": 30.178}}, {"method": "optB88-vdW", "program": "VASP 6.6.1", "values": {"volume": 9.58, "a": 8.395, "c": 30.129}}, {"method": "PBE+D3", "program": "our DFT code", "values": {"volume": 9.61, "a": 8.409, "c": 30.143}, "vCPU_hours": 0.62, "longest_run": "Our DFT code, PBE+D3 single point with band energies (64 atoms, 25 k-points, bands at 26 k-points): 57 s on 16 vCPUs (Intel Xeon)"}, {"method": "rev-vdW-DF2", "program": "VASP 6.6.1", "values": {"volume": 9.66, "a": 8.419, "c": 30.209}}, {"method": "revPBE+D3", "program": "our DFT code", "values": {"volume": 9.71, "a": 8.439, "c": 30.243}, "vCPU_hours": 0.47, "longest_run": "Our DFT code, revPBE+D3 single point with band energies (64 atoms, 25 k-points, bands at 26 k-points): 34 s on 16 vCPUs (Intel Xeon)"}, {"method": "rVV10", "program": "VASP 6.6.1", "values": {"volume": 9.57, "a": 8.4, "c": 30.077}}, {"method": "vdW-DF-cx", "program": "VASP 6.6.1", "values": {"volume": 9.82, "a": 8.455, "c": 30.436}}, {"method": "vdW-DF2", "program": "VASP 6.6.1", "values": {"volume": 10.0, "a": 8.525, "c": 30.515}}, {"method": "vdW-DF3-opt2", "program": "VASP 6.6.1", "values": {"volume": 9.52, "a": 8.381, "c": 30.062}}], "meta-GGAs": [{"method": "LAK", "program": "VASP 6.6.1", "values": {"volume": 9.29, "a": 8.318, "c": 29.77}}, {"method": "MS2", "program": "VASP 6.6.1", "values": {"volume": 9.62, "a": 8.409, "c": 30.158}}, {"method": "r²SCAN", "program": "our DFT code", "values": {"volume": 9.49, "a": 8.37, "c": 30.038}, "vCPU_hours": 0.65, "longest_run": "Our DFT code, r²SCAN relaxation (64 atoms, 25 k-points, 5 steps): 43 s on 16 vCPUs (AMD EPYC)"}, {"method": "r²SCAN", "program": "VASP 6.6.1", "values": {"volume": 9.46, "a": 8.362, "c": 29.996}}, {"method": "r²SCAN+D3", "program": "our DFT code", "values": {"volume": 9.29, "a": 8.312, "c": 29.808}, "vCPU_hours": 0.39, "longest_run": "Our DFT code, r²SCAN+D3 relaxation (64 atoms, 25 k-points, 7 steps): 27 s on 16 vCPUs (Intel Xeon)"}, {"method": "r²SCAN+D4", "program": "our DFT code", "values": {"volume": 9.36, "a": 8.333, "c": 29.886}, "vCPU_hours": 0.46, "longest_run": "Our DFT code, r²SCAN+D4 relaxation (64 atoms, 25 k-points, 7 steps): 28 s on 16 vCPUs (Intel Xeon)"}, {"method": "r²SCAN+rVV10", "program": "our DFT code", "values": {"volume": 9.27, "a": 8.307, "c": 29.801}, "vCPU_hours": 0.5, "longest_run": "Our DFT code, r²SCAN+rVV10 single point (64 atoms, 108 k-points): 31 s on 16 vCPUs (Intel Xeon)"}, {"method": "SCAN", "program": "VASP 6.6.1", "values": {"volume": 9.32, "a": 8.323, "c": 29.843}}], "hybrid functionals": [{"method": "B3LYP", "program": "our DFT code", "values": {"volume": 9.97, "a": 8.515, "c": 30.492}, "vCPU_hours": 1.1, "longest_run": "Our DFT code, B3LYP relaxation (64 atoms, 2×2×2 k-mesh, 7 steps): 56 s on 16 vCPUs (AMD EPYC)"}, {"method": "HSE06", "program": "our DFT code", "values": {"volume": 9.79, "a": 8.459, "c": 30.341}, "vCPU_hours": 1.8, "longest_run": "Our DFT code, HSE06 relaxation (64 atoms, 2×2×2 k-mesh, 8 steps): 2.6 min on 16 vCPUs (Intel Xeon)"}, {"method": "HSE06+D3", "program": "our DFT code", "values": {"volume": 9.35, "a": 8.332, "c": 29.844}, "vCPU_hours": 1.1, "longest_run": "Our DFT code, HSE06+D3 relaxation (64 atoms, 2×2×2 k-mesh, 7 steps): 97 s on 16 vCPUs (Intel Xeon)"}, {"method": "HSEsol", "program": "our DFT code", "values": {"volume": 9.4, "a": 8.345, "c": 29.925}, "vCPU_hours": 3.9, "longest_run": "Our DFT code, HSEsol relaxation (64 atoms, 2×2×2 k-mesh, 7 steps): 11 min on 16 vCPUs (Intel Xeon)"}, {"method": "PBE0", "program": "our DFT code", "values": {"volume": 9.78, "a": 8.455, "c": 30.338}, "vCPU_hours": 1.0, "longest_run": "Our DFT code, PBE0 relaxation (64 atoms, 2×2×2 k-mesh, 7 steps): 52 s on 16 vCPUs (AMD EPYC)"}, {"method": "r²SCAN0", "program": "our DFT code", "values": {"volume": 9.38, "a": 8.34, "c": 29.896}, "vCPU_hours": 1.1, "longest_run": "Our DFT code, r²SCAN0 relaxation (64 atoms, 2×2×2 k-mesh, 6 steps): 57 s on 16 vCPUs (AMD EPYC)"}, {"method": "r²SCANh", "program": "our DFT code", "values": {"volume": 9.45, "a": 8.36, "c": 29.971}, "vCPU_hours": 1.3, "longest_run": "Our DFT code, r²SCANh relaxation (64 atoms, 2×2×2 k-mesh, 6 steps): 86 s on 16 vCPUs (Intel Xeon)"}]}, "without_a_value": [{"methods": ["revTPSS in VASP"], "why": "Our set-up doesn't run it."}, {"methods": ["OFR2 in VASP"], "why": "Our set-up doesn't run it."}]}